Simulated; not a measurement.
{"formula": "Nb12IrAu3", "space_group": "Pmmm", "property": "Mössbauer parameters", "of": {"nucleus": "193Ir"}, "method": {"name": "r²SCAN", "program": "dft", "known_error": "These runs use's own PAW data, which differ from the ground state's."}, "notes": ["Spin–orbit coupling is left out, which can move the gradients at and beside Ir and Au. In our tests it moved some heavy elements' by next to nothing, and Bi's in Bi₂Se₃ by over half."], "values": {"sites": {"Ir": {"isomer_shift_mm_per_s": 1.66, "quadrupole_splitting_mm_per_s": -0.23, "Vzz_1e21_V_per_m2": -1.52, "asymmetry": 0.01, "Vzz_axis": "along c"}}}, "structure": {"cell": {"a": 5.194, "b": 5.2, "c": 10.41}, "sites": [["Nb", "2i", 0.2554, 0, 0], ["Nb", "2j", 0.2503, 0, 0.5], ["Nb", "2r", 0, 0.5, 0.1208], ["Nb", "2r", 0, 0.5, 0.3738], ["Nb", "4v", 0.5, 0.254, 0.246], ["Ir", "1f", 0.5, 0.5, 0], ["Au", "1h", 0.5, 0.5, 0.5], ["Au", "2q", 0, 0, 0.2491]], "relaxed_in": "r²SCAN", "starting_structure": "a calculated one from the Materials Project"}, "ground_state": {"method": "r²SCAN", "program": "dft", "energy_above_hull_meV_per_atom": 5, "magnetic_order": "none"}, "notes_on_the_results": {"notes": ["The parameters are for atoms at rest. Velocities are for the γ ray of 73 keV. The splitting has the sign of eQVzz, for the ground level's tabulated quadrupole moment Q of +751 mb (Stone, IAEA, INDC(NDS)-0833, 2021).", "At Ir, a coarser mesh of k-points changes the quadrupole splitting by 0.02 mm/s.", "By Löwdin's projections in the DFT code, Ir's d orbitals hold 7.79 electrons, and dxy + dx²−y² − (dxz + dyz)/2 − dz² is 0.00, with z along the axis of Vzz. These counts move charge from anions to cations, so they compare only between sites with like neighbours, and to about 0.03 electron. A positive imbalance makes Vzz more positive, but uneven p orbitals, which aren't counted, often outweigh it.", "The isomer shift is against Ir metal, from the density at the nucleus by a straight line that is fitted to the measured shifts of 7 sites. So few sites make the known error itself unsure, and five of them are complex ions, which we calculated in salts of our own choice."]}, "run_times": {"this_property": ["r²SCAN single point with electric field gradients (16 atoms, 648 k-points): 1.8 min on 4 vCPUs (Intel Xeon).", "r²SCAN single point with electric field gradients on a coarser k-mesh as a check (16 atoms, 320 k-points): 92 s on 4 vCPUs (Intel Xeon).", "r²SCAN single point (16 atoms, 320 k-points): 15 s on 16 vCPUs (AMD EPYC).", "Together these used 17 vCPU-minutes."]}}